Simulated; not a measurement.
{"formula": "CaZrO3", "space_group": "Pm-3m", "property": "relaxed structure and ground state", "method": {"name": "r²SCAN", "program": "VASP 6.6.1", "in_general": "The crystal is relaxed with density functional theory in VASP, a plane-wave PAW code, using r²SCAN, a meta-GGA functional, with spin. DFT starts from a learned potential's guess (PET-MAD or PET-OMat) where that lies near the starting structure, and from the starting structure too where the guess goes far. A few collinear magnetic orders are tried wherever a moment survives, and the relaxation keeps the starting symmetry unless such an order lowers it. All this is at 0 K, for perfectly ordered crystals, without zero-point energy, spin–orbit coupling, a Hubbard U or long-range dispersion forces. VASP gives the energies, forces and stresses, and our own optimiser moves the atoms and the cell, with the stress corrected for the finite cutoff."}, "values": {"volume_Å3_per_atom": 13.9, "density_g_per_cm3": 4.28, "formation_energy_eV_per_atom": -3.406, "cohesive_energy_eV_per_atom": 6.64, "band_gap_eV": 3.89, "least_direct_gap_eV": 4.22, "magnetic_order": "none"}, "structure": {"cell": {"a": 4.112}, "sites": [["Ca", "1a", 0, 0, 0], ["Zr", "1b", 0.5, 0.5, 0.5], ["O", "3c", 0, 0.5, 0.5]], "relaxed_in": "r²SCAN", "starting_structure": "a calculated one from the Materials Project", "before_relaxation": {"space_group": "Pm-3m", "cell": {"a": 4.137}, "sites": [["Ca", "1a", 0, 0, 0], ["Zr", "1b", 0.5, 0.5, 0.5], ["O", "3c", 0, 0.5, 0.5]]}}, "notes_on_the_results": {"notes": ["Relaxed CaZrO₃: space group Pm-3m, 5 atoms in the primitive cell, 13.90 Å³ per atom, 4.28 g/cm³", "Neighbours: Ca has 12 O at 2.91 Å [CaO₁₂ cuboctahedron]. Zr has 6 O at 2.06 Å [ZrO₆ octahedron]. O has 2 Zr at 2.06 Å (180° apart) and 4 Ca at 2.91 Å. The shortest Ca–Zr distance is 3.56 Å.", "Formation energy: −3.406 eV per atom, from fcc Ca (space group Fm-3m), ω-Zr (space group P6/mmm, lower in r²SCAN than its usual form) and O₂ molecules.", "Cohesive energy: 6.64 eV per atom, from free atoms. The elements' own are Ca 2.09, Zr 5.68, O 2.81. These all leave out spin–orbit coupling, which usually lowers a free atom's energy more than a bound one's, and so would probably lower the crystal's cohesive energy by up to about 0.02 eV per atom.", "Magnetism: no moments survive from a start with parallel spins.", "Band gap (r²SCAN): 3.89 eV, indirect, from R to Γ. The least direct gap is 4.22 eV, at Γ."], "on_the_method": {"caveats": ["At room temperature the crystal is orthorhombic, so a measurement may be of that form and not of this one."]}}, "run_times": {"this_calculation": ["The learned potential PET-MAD, first guess at the structure, which DFT may not use (5 atoms): 21 s on 4 vCPUs (AMD EPYC).", "VASP, r²SCAN single point, 2 runs (5 atoms): 21 s (5×5×5 k-mesh, spin-polarised, light settings) and 28 s (250 k-points) on 4 vCPUs.", "The learned potential PET-OMat, finite-difference Hessian to precondition DFT's relaxation (5 atoms): 16 s on 4 vCPUs (AMD EPYC).", "VASP, r²SCAN relaxation (5 atoms, 5×5×5 k-mesh, 2 steps): 49 s on 4 vCPUs (Intel Xeon).", "VASP, r²SCAN single point with band energies (5 atoms, 128 k-points, bands at 52 k-points): 37 s on 4 vCPUs (AMD EPYC).", "Together these used 11 vCPU-minutes."]}}